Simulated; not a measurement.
{"formula": "Pd3Au3Al", "space_group": "Cmmm", "property": "optical response and colour of a metal", "method": {"name": "r²SCAN", "program": "dft", "known_error": "In our tests on 21 metals, its reflectance near 633 nm missed the measured one by 4 percentage points in the median, but by 19 to 28 in copper, TiN and AuAl₂, and in an earlier test by 38 in VN."}, "notes": ["The spectrum is that of independent particles, without local fields or spin–orbit coupling. The free electrons' damping isn't calculated, but taken as 0.1 eV. The transitions between bands are smeared by 0.1 eV, and their lifetimes, which would smooth peaks and dips, are left out.", "A reflectance is a flat surface's at normal incidence, and the colour is that of its mirror reflection in daylight. They and ε are means over polarisations. The film is free-standing and has that mean ε, and the sunlight is AM1.5G. The sphere is far smaller than the wavelength, and a value for a range is a mean over photon energy.", "r²SCAN puts the filled d bands of Au too high, so any transitions from them begin too low, in a true metal by some tenths of an eV.", "The lowest plasmon is taken as the first energy at which ε₁ rises through zero with an ε₂ under 2, or under 5 if that zero is sharp."], "values": {"unscreened_plasma_energy_of_free_electrons_eV": 5.33, "least_unscreened_plasma_energy_over_polarisations_eV": 5.15, "polarisation_of_plasmon_and_onset": "none, as they are those of the mean ε", "lowest_plasmon_eV": null, "interband_onset_eV": null, "reflectance_percent": {"450 nm": 51, "550 nm": 56, "633 nm": 59, "650 nm": 59}, "permittivity_at_633_nm": {"ε1": -6.2, "ε2": 16}, "interband_ε2": {"0.5 eV": 66, "0.75 eV": 35, "1 eV": 27, "1.25 eV": 21, "1.5 eV": 20, "2 eV": 15, "3 eV": 9.7, "5 eV": 5.7}, "plasmonic_quality_−ε1/ε2_at_633_nm": 0.39, "colour_CIELAB": {"L*": 80, "a*": 1, "b*": 5, "C*": 5}, "sunlight_absorbed_by_an_opaque_piece_percent": 36, "daylight_through_a_10_nm_film_percent": 30, "width_of_hyperbolic_range_eV": 0.0, "absorption_of_a_small_sphere_in_water_um2_per_um3": {"400 to 700 nm": 21, "700 to 1350 nm": 5.7}, "mean_interband_ε2_from_800_to_2500_nm": 31}, "structure": {"cell": {"a": 7.878, "b": 8.562, "c": 6.95}, "sites": [["Pd", "4k", 0, 0, 0.2873], ["Pd", "8m", 0.25, 0.25, 0.2726], ["Au", "4g", 0.2618, 0, 0], ["Au", "4h", 0.3179, 0, 0.5], ["Au", "4i", 0, 0.2519, 0], ["Al", "4j", 0, 0.2394, 0.5]], "relaxed_in": "r²SCAN", "starting_structure": "a calculated one from the Alexandria database"}, "ground_state": {"method": "r²SCAN", "program": "dft", "energy_above_hull_meV_per_atom": 92, "magnetic_order": "none"}, "notes_on_the_results": {"notes": ["The free electrons' plasma energy is 5.33 eV (5.6 along a, 5.3 along b and 5.1 along c). The mean ε₁ first rises through zero at 6.76 eV, but with an ε₂ of 4.0 that is too damped to count as a plasmon. With such a loss a zero counts only if its width is under a fifth of its energy, and this one's width is more than that energy. The mean ε has no plasmon up to 24 eV.", "The mean ε₂ of the transitions between bands is already over 1 at 0.3 eV, the lowest energy that is looked at, so no onset is given.", "At 633 nm, depending on the polarisation, it reflects 59% along a, 61% along b and 57% along c, a contrast of 4 points.", "The absorption of a small sphere of it in water has no strong, clear peak between 0.5 and 5 eV, but rises to 75 μm² per μm³ by 5 eV. The sphere's plasmon needs ε₁ near −3.5 and a small ε₂.", "From 5.86 eV to 7.68 eV, ε₁ is negative for one polarisation and positive for another. But to count as hyperbolic it has to be larger in size than ε₂ in both, and no such range is 0.05 eV wide. Within that stretch it comes nearest at 6.08 eV, where ε is −0.37 + 4.6i along a, −0.37 + 4.6i along b and 0.30 + 4.2i along c."]}, "run_times": {"this_property": ["r²SCAN single point with independent-particle optics (14 atoms, 256 k-points, 216 bands, k·p interpolation between the k-points): 6.0 min on 4 vCPUs (Intel Xeon)."]}}